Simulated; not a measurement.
{"formula": "ScHS", "space_group": "P-6m2", "property": "effective masses", "method": {"name": "r²SCAN without spin–orbit coupling or phonons, as the bare bands' conductivity masses, averaged over each edge's carriers at 300 K", "program": "The DFT code and BoltzTraP2 26.3.1", "known_error": "In our tests against HSE06 with spin–orbit coupling, r²SCAN's mean masses were 8% off for the electrons of 12 semiconductors and 13% off for the holes of nine, which were mostly too light."}, "notes": ["A carrier's mass is the harmonic mean over directions.", "The distance to the next band is the least at one k-point, among the states within 0.1 eV of the edge.", "The remaining notes are on the crystal's structure and ground state.", "The gap in r²SCAN is typically 20 to 30% too narrow, by our tests."], "structure": {"cell": {"a": 3.5, "c": 3.523}, "sites": [["Sc", "1a", 0, 0, 0], ["H", "1c", "1/3", "2/3", 0], ["S", "1f", "2/3", "1/3", 0.5]], "relaxed_in": "r²SCAN", "starting_structure": "a calculated one, made by putting other elements into a structure from the Materials Project or the Crystallography Open Database and relaxing it with the learned potential PET-OMat"}, "values": {"electron_mass_mₑ": 0.88, "electron_masses_by_direction_mₑ": {"in the ab plane": 0.66, "along c": 2.8}, "electron_density_of_states_mass_mₑ": 1.7, "effective_density_of_conduction_states_at_300_K_per_cm3": 5.5e+19, "conduction_bottom_at": "A", "distance_to_the_next_conduction_band_eV": 0.0, "hole_mass_mₑ": 0.17, "hole_masses_by_direction_mₑ": {"in the ab plane": 0.12, "along c": 0.93}, "hole_density_of_states_mass_mₑ": 0.23, "effective_density_of_valence_states_at_300_K_per_cm3": 2.7e+18, "valence_top_at": "A", "distance_to_the_next_valence_band_eV": 1.68}, "ground_state": {"method": "r²SCAN", "program": "dft", "energy_above_hull_meV_per_atom": 0, "magnetic_order": "none"}, "notes_on_the_results": {"notes": ["Two bands meet at the conduction bottom, to within 5 meV."]}, "run_times": {"this_property": ["r²SCAN single point with band energies, 6 runs (3 atoms, 7×7×7 k-mesh): from 3 s (bands at 133 k-points) to 4 s (bands at 320 k-points) on 4 vCPUs (AMD EPYC), summing to 20 s.", "BoltzTraP2, band interpolation and Boltzmann transport (3 atoms, 3 bands, 326 irreducible k-points): 58 s on 4 vCPUs (Intel Xeon).", "Together these used 5.2 vCPU-minutes."]}}